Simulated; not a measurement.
{"formula": "AgAsSe2", "space_group": "R-3m", "property": "shifts of the vibrations at Γ with pressure", "method": {"name": "harmonic modes at Γ, from force constants by perturbation theory in r²SCAN, in cells with 1% less and more volume, with the shape and atoms relaxed", "program": "The DFT code, with our own scripts for the modes and their slopes", "known_error": "In our tests on 14 insulators without moments, half of 62 measured slopes, all under 10 cm⁻¹ per GPa, were met within 0.4, and nine in ten within 1.1."}, "notes": ["A Grüneisen parameter is −d ln ν/d ln V, and a slope is that times the frequency over the bulk modulus, both at zero pressure and 0 K.", "A line whose frequency is imaginary or zero is given no shift.", "In our tests, two codes' Grüneisen parameters differed by up to 0.15 for lines above 170 cm⁻¹, and mostly by up to 0.4 for those from 90 to 150, and none under 90 was compared. For a line near 90 cm⁻¹ that pressure softens fast, they were −5.9 and −4.4.", "Polar modes are taken at their transverse frequencies.", "A negative frequency is an imaginary one.", "Wavevectors q are in the reciprocal axes of the conventional cell.", "The remaining notes are on the crystal's structure and ground state.", "A real form can lie above another if it is made at high pressure or temperature. DFT can also misrank two forms, as r²SCAN puts rutile above anatase, and hcp Co above bcc.", "r²SCAN puts Cu's and Ag's filled d levels too high, so such a compound's gap is typically 0.6 to 1.1 eV too narrow, and can close."], "caution": "Some of these results are doubtful; see the notes after them.", "values": {"highest_mode_slope_cm-1_per_GPa": 2.9, "highest_mode_gruneisen_parameter": 1.03, "least_gruneisen_parameter_of_modes_from_50_cm-1": 1.03, "modes": [{"frequency_cm-1": -18, "symmetry": "Eu", "allowed_in": "infrared", "gruneisen_parameter": null, "slope_cm-1_per_GPa": null, "kinetic_energy_and_motion": "Se 47%, As 46%; stretches As–Se"}, {"frequency_cm-1": 83, "symmetry": "Eu", "allowed_in": "infrared", "gruneisen_parameter": 3.2, "slope_cm-1_per_GPa": 3.8, "kinetic_energy_and_motion": "Ag 62%, As 32%"}, {"frequency_cm-1": 86, "symmetry": "A2u", "allowed_in": "infrared", "gruneisen_parameter": 4.7, "slope_cm-1_per_GPa": 5.7, "kinetic_energy_and_motion": "Ag 65%, Se 34%; stretches Ag–Se"}, {"frequency_cm-1": 134, "symmetry": "Eg", "allowed_in": "Raman", "gruneisen_parameter": 1.5, "slope_cm-1_per_GPa": 2.8, "kinetic_energy_and_motion": "Se 100%"}, {"frequency_cm-1": 165, "symmetry": "A1g", "allowed_in": "Raman", "gruneisen_parameter": 1.3, "slope_cm-1_per_GPa": 3.0, "kinetic_energy_and_motion": "Se 100%"}, {"frequency_cm-1": 201, "symmetry": "A2u", "allowed_in": "infrared", "gruneisen_parameter": 1.03, "slope_cm-1_per_GPa": 2.9, "kinetic_energy_and_motion": "As 76%, Se 20%; stretches As–Se"}], "bulk_modulus_GPa": 71, "percent_change_of_axes_for_1_percent_of_volume": {"a": 0.29, "c": 0.43}}, "structure": {"cell": {"a": 3.893, "c": 19.609}, "sites": [["Ag", "3a", 0, 0, 0], ["As", "3b", 0, 0, 0.5], ["Se", "6c", 0, 0, 0.2455]], "relaxed_in": "r²SCAN", "starting_structure": "a measured one from the Crystallography Open Database"}, "ground_state": {"method": "r²SCAN", "program": "dft", "energy_above_hull_meV_per_atom": 69, "magnetic_order": "none"}, "notes_on_the_results": {"notes": ["The lowest frequency is too near zero to tell whether the crystal would distort, since for such a vibration a real one under 20 cm⁻¹ can't be told from an imaginary one.", "Its harmonic spectrum, by frozen waves, has a mode of 95i cm⁻¹ at q = (0, 1/4, 1/2), so the crystal may distort at 0 K, and all of this is for the undistorted structure.", "The remaining notes are on the crystal's structure and ground state.", "The crystal lies 69 meV per atom above another structure of this formula, one built by analogy with a form of AgAsS₂, in space group R-3."]}, "run_times": {"this_property": ["r²SCAN relaxation in a fixed cell, 5 runs (4 atoms, 500 k-points): from 8 s (1 step) to 12 s (3 steps) on 4 vCPUs (AMD EPYC), summing to 49 s.", "r²SCAN DFPT Γ-point phonons with their ground state (4 atoms, 256 k-points): 46 s on 4 vCPUs (Intel Xeon).", "r²SCAN DFPT Γ-point phonons with their ground state, 3 runs (4 atoms, 1,323 k-points): 17 to 50 s each on 16 vCPUs, summing to 85 s.", "Together these used 29 vCPU-minutes."]}}